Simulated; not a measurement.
{"formula": "BaAuO2", "space_group": "P6_3/mmc", "property": "orbital make-up of the electronic states", "method": {"name": "r²SCAN, with Löwdin's projections of the states", "program": "our DFT code", "known_error": "In our tests on 61 crystals, our DFT code and VASP agreed within 0.05 eV on a centre and 1 point on a share nine times in ten, but another choice of orbitals often changes a share by 10 to 60% of itself, and typically moves a centre by 0.1 eV, or by 0.3 for an early metal's d and 0.7 for a metal's p."}, "notes": ["Our DFT code projects the states on free atoms' orbitals, made orthogonal by Löwdin's method, and our own script averages over energy, so counts and shares are approximate.", "A shell's centre is the mean energy of the middle 80% of its filled states, over all its element's atoms, and its marks are the means around their 10% and 90% points. Its count includes its share of the bonds, so a formally empty shell has one too.", "What a shell has below the lowest energy that is counted, as in the 2s bands of N, O and F, is left out, so its count can be short.", "Energies are from the Fermi level, and states are counted down to −12 eV, or −17 for Ba 5p. A shell may have gaps between its marks, so its centre is a mean and needn't be a level. Weight in a distant band can pull a mark far out, and the centre too.", "Densities of states are of both spins, and are converged to about 5%, except beside narrow peaks and in dips. Those at the Fermi level are averaged over about 0.1 eV, so beside a steep edge they take in its tail.", "The rest of the states lies in shells that aren't named, such as most elements' outer s, or in no orbital, as between the atoms. Most metals' empty p shells aren't projected on, so their neighbours' counts and shares take in part of that weight.", "The empty d shell of Ba is projected on for the shares, and not for the counts.", "The d shell of Ba is wide enough to take in part of the neighbours' states, so its weight at the Fermi level can be too high.", "These states are calculated without spin–orbit coupling, which would split Au 5d and Ba 5p.", "The remaining notes are on the crystal's structure and ground state.", "Without a U, r²SCAN can turn an insulating oxide or halide with moments into a metal.", "r²SCAN can give a metal moments that are too large, or that the real one lacks, and can choose the wrong order."], "caution": "The crystal's structure or ground state is in some doubt; see the notes after the results.", "values": {"filled_shells": {"Ba 5p": {"electrons_per_atom": 5.9, "centre_eV": -11.19, "lower_mark_eV": -11.4, "upper_mark_eV": -10.2}, "Au 5d": {"electrons_per_atom": 9.1, "centre_eV": -3.48, "lower_mark_eV": -5.3, "upper_mark_eV": -1.2}, "O 2p": {"electrons_per_atom": 5.1, "centre_eV": -2.81, "lower_mark_eV": -5.7, "upper_mark_eV": -0.7}}, "states_at_the_fermi_level_per_eV_per_atom": 0.97, "mean_states_per_eV_per_atom_in_ranges_from_the_fermi_level": {"−1.5 to 0 eV": 0.53, "−0.3 to 0 eV": 0.73, "0 to 0.3 eV": 0.82, "0 to 1.5 eV": 0.17}, "shares_at_the_fermi_level_percent": {"O 2p": 61, "Au 5d": 31, "Ba 5d": 4, "the rest": 3}, "states_at_the_fermi_level_per_eV_per_atom_of_its_element": {"Ba 5d": 0.16, "Au 5d": 1.22, "O 2p": 1.19}}, "structure": {"cell": {"a": 4.236, "c": 12.025}, "sites": [["Ba", "2a", 0, 0, 0], ["Au", "2c", "1/3", "2/3", 0.25], ["O", "4f", "1/3", "2/3", 0.0911]], "relaxed_in": "r²SCAN", "starting_structure": "a calculated one from the Alexandria database"}, "ground_state": {"method": "r²SCAN", "program": "our DFT code", "energy_above_hull_meV_per_atom": 170, "magnetic_order": "ferromagnetic", "kind_of_order_is_decided_in_this_method": false}, "notes_on_the_results": {"notes": ["Within 1.5 eV of the Fermi level the density of states, per eV and atom and averaged over about 0.1 eV, is highest (1.10) at −0.85 eV. It stays above half of that from −1.03 to −0.58 eV. Within 1.5 eV of the Fermi level it is lowest (0.000) at the upper end of that range.", "The remaining notes are on the crystal's structure and ground state.", "Another structure of this formula, one from the Materials Project in space group C2/m, lies 116 meV per atom below the crystal.", "The magnetic order is undecided, since the lowest states are too close to rank with confidence.", "Spin–orbit coupling takes the ground state's density of states at the Fermi level from 0.97 to 0.70 per eV per atom. So large a change may come from a sharp peak, and is then unreliable."]}, "run_times": {"this_property": ["Our DFT code, r²SCAN single point with density of states, 2 runs (8 atoms, 300 k-points, 1,944-point k-mesh for the density of states, spin-polarised): 34 to 67 s each on 16 vCPUs.", "Of these, the runs added for the analysis of the shells (methods run: r²SCAN) used 9.1 vCPU-minutes.", "Of these, the runs added for the analysis of the Fermi level (methods run: r²SCAN) used 18 vCPU-minutes.", "A calculation may also rest on runs that weren't added for it."]}}